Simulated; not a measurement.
{"title": "A matched pair for the selective deposition of Ru: Ru(tmm)(CO)₃, with nPrCOOH as the inhibitor, on TiN(100) and on SiO₂", "precursor": "Ru(tmm)(CO)₃ [tricarbonyl(trimethylenemethane)ruthenium]", "inhibitor": "nPrCOOH [butanoic acid]", "co-reactant": "H₂ [hydrogen]", "series": ["Selective deposition: each precursor, after nPrCOOH [butanoic acid], on two surfaces. The first is bare TiN(100), and the second is amorphous SiO₂ with 4.1 OH per nm²", "Selective deposition: Ru(tmm)(CO)₃ [tricarbonyl(trimethylenemethane)ruthenium], after each inhibitor, on two surfaces. The first is bare TiN(100), and the second is amorphous SiO₂ with 4.1 OH per nm²"], "method": "Plane-wave PAW DFT, on periodic slabs. Learned potentials quenched any glass and proposed the poses and paths, and r²SCAN+rVV10 refined the lowest, so it gives the structures, bond lengths and charges. The other functionals' energies are single points on those structures, with hybrids only where the slab has a gap. A lower pose or path may exist, and only a few sorts of first reaction were searched. On a layer those were up to three sorts at what is left of the surface, and one attack on the inhibitor.", "known_errors": "Such calculations failed our test of whether they predict a measured selectivity. A kinetic rule, which we fixed beforehand, turned their energies into a call of growth on one surface, on the other, or with no selectivity. It was right for 22 of 50 published cases (44%), where always saying “no selectivity” is right for 25. Of the 25 selective cases it got 6 and had 3 backwards, and it called 9 of the other 25 selective. Where all the functionals agreed it was right for 19 of 38. On 24 further cases it got 11, as does that same guess. This tests the slabs, the energies and that rule together, and says nothing of any one energy's accuracy. The simpler comparisons of rates that are given here weren't tested themselves, and neither they nor the methods' agreement should be read as a forecast of whether or where a film grows. Each surface is one small, ideal patch, which is taken to stay as it is. A rate is that of the most reactive site that was found, however scarce, so a face with few such sites can seem as reactive as one with many. Steps, grain boundaries, dirt, later reactions, the precursor's decomposition in the gas and the growth of nuclei are left out, so a ratio of first steps' rates isn't a film's selectivity. This method's transition states missed our check against measurements: r²SCAN+rVV10 put 18 of 19, mostly of small molecules on silicon and metals, lower against the gas than experiments do, and was off by 0.38 eV on average (76% of their mean size, or 3.7 decades in a rate at 250 °C), and rev-vdW-DF2 by 0.30 eV (59%). A second check judged r²SCAN+rVV10's mean errors by pass marks that we fixed beforehand. Its measurements are mostly of small molecules, and its desorptions mostly of weakly bound ones, near 200 K. The 55 free-energy barriers to desorption from metals were 22% off, mostly too high, which passes, but is no better than guessing one value for all (rev-vdW-DF2 was 30% off, mostly too low, and misses). Without Au and Ag r²SCAN+rVV10's error is 32%, which would miss. The 31 on bare oxides and graphite were 18% off, which passes (rev-vdW-DF2 was 29% off, and misses). The 20 prefactors of desorption were 1.5 decades off, mostly too high, which only just passes, but is no better than guessing one value for all. The 16 free-energy barriers to a first reaction on metals were 26% off, mostly too low, which misses (rev-vdW-DF2 was 26% off, mostly too low, and misses). The 14 free-energy barriers to a layer's decomposition on metals were 51% off, mostly too high, which misses, and is no better than guessing one value for all (rev-vdW-DF2 was 50% off, and misses). The worst was four times too high, in a perfect layer that left its fragments no free site, and 3 more layers gave no value. The 10 chances that a precursor reacts at a collision were 4.2 decades off, too high in 8, which misses, and is no better than guessing one value for all (rev-vdW-DF2 was 4.0 decades off, too high in 8, and misses). About half of those references are our estimates from the dose that saturates a face, whereas the calculation is for its best site. The 12 chances that H₂ or CH₄ reacts at a collision with a metal were 1.6 decades off, too high in 12, which passes (rev-vdW-DF2 was 1.0 decades off, too high in 10, and passes). The 43 full layers' densities were 27% off, which misses. On metals the outcome was right for 42 of 43 molecules that react on heating, and 18 of 27 that leave whole, which misses. Another 5 of its slowest cases hadn't ended. No rate was checked for a precursor of Mo, Ru or Hf, on a native oxide, or for any precursor on a layer. The SiO₂ slab isn't in its lowest form. The values here count from the slab as it was prepared, unless they say otherwise.", "definitions": "Energies are electronic ones, in eV, with no zero-point term. A binding energy, a top and a reaction energy count from the surface and the molecule apart, and are negative where they lie lower. A reaction's top is its highest saddle, or what stands in for one, and its products may lie higher still. Its barrier is that top above the whole molecule's bound state, as it's given. No barrier was searched between that state and the gas or a path's start, so the desorption barrier is taken as the binding's size. A reaction's values are those of the site where its path was followed, and its product may lie lower at another. A table of the fastest reaction's rates takes each method's own fastest at each temperature. But on a layer each reaction's way in from the gas was followed too, and gives the top where it's the harder step. A layer's loss counts from the intact layer, with any co-reactant apart. It's that of one of the better-held molecules, so a weaker one may go sooner, and the last ones later. A method that has no value for it is given r²SCAN+rVV10's in the fates. Those and the uptakes are a freshly dosed layer's, before any co-reactant. A star marks what is bound to the surface, and ·H a molecule or ligand that has taken up a hydrogen.", "rates": {"about": "Rates are by transition-state theory, from each named method's energies on r²SCAN+rVV10's structures, with a value for each temperature. The spread is the range of the methods' logarithms. rev-vdW-DF2 and optB88-vdW are close kin, so their agreement shows little. Gases are ideal, with their translation, rigid rotation, symmetry number and spin. Calculated vibrations are r²SCAN+rVV10's harmonic ones, of the whole molecule and of the surface's light atoms that it engages. A small imaginary one counts as real, and any under 50 cm⁻¹ is raised to that. Estimated vibrations come from a rule of ours, which turns a gas's rigid motions into soft vibrations and is fitted to calculated ones, so their prefactors are only typical ones. On 919 calculated states, most of them outside that fit, it misses the free energy's thermal part by 12% on average (about 13-fold in a rate at 280 °C), and by far more with bulky ligands, so it's shifted to match a like calculated state where there is one. For a bulky precursor that is bonded or reacting on an insulator's layer, that shift instead comes from fits of ours to how tightly its structure is held, made on about 4,000 calculated states. With each face left out in turn, they miss those states' thermal part by 5% on average (about threefold in a rate at 250 °C). They're less sure in the most crowded states, and at a top that is no saddle. On a conductor's layer the same fits are used, and are less sure, since they were made on insulators. They're corrected there by half of their mean miss on the clean face, for that precursor or else for others. Every site is taken to cover 0.2 nm², to match the calculated one, to ignore its neighbours and to trap each molecule that strikes it while it's empty. Desorption follows from that by detailed balance. “At once” marks a constant over kT/h, about 10¹³ s⁻¹, where this theory fails and no spread is given. A reaction's rate is how fast an unreacted site is converted for good, if that were its only reaction. A product can fall back until its by-product leaves, or until a further step uses it up, which is assumed to take a second. Only the time that a site spends unreacted is counted, so a rate can exceed that step's. A layer's group that leaves as a molecule counts as lost only once it's in the gas. An H atom that splits off an arriving molecule on a metal is assumed not to return. The rate includes the wait for a molecule, so it can't exceed the collisions, and methods that all reach that limit may still differ on the barrier. Tunnelling, other conformers and a weakly bound molecule's free gliding are left out, so the spread isn't the whole error. These are single steps on an ideal face, and not rates of growth.", "celsius": [150, 250, 350], "pressures_Pa": {"precursor": 10, "inhibitor": 100, "co-reactant": 100}}, "surfaces": {"TiN(100)": {"is": "bare TiN(100)", "work_function_eV": {"r²SCAN+rVV10": 2.79}}, "SiO₂": {"is": "amorphous SiO₂ with 4.1 OH per nm²", "note": "This is one patch of 1.5 nm² of one glass, whose sites differ from each other and from other patches'. It has strained small rings, and hollows about 5 Å deep.", "its_form_here": "These are the values of another form of the surface, 0.02 eV below the prepared one in r²SCAN+rVV10, to which it relaxed once a molecule was taken off.", "slab's_band_edges_from_the_vacuum_eV": {"r²SCAN+rVV10": {"highest_filled": -7.92, "lowest_empty": -1.73}, "HSE06-D3(BJ)": {"highest_filled": -8.86, "lowest_empty": -1.55}}}}, "precursor_on_the_clean_surfaces": {"TiN(100)": {"cell": "1.16 nm², 104 atoms before the gas, 3×3 k-points and 540 eV", "whole_molecule": {"held_by": "2 bonds between its C and the face's Ti and 3 bonds between its O and the face's Ti", "shortest_distances_Å": {"its C to the face's Ti": 2.13, "its O to the face's Ti": 2.13}, "its_most_stretched_bond": "C–O, by 8%", "bader_charge_of_the_bound_molecule_e": -1.15, "binding_energy_eV": {"r²SCAN+rVV10": -1.53, "rev-vdW-DF2": -1.04, "optB88-vdW": -1.26, "spread": "0.49 eV (32%)"}, "vibrations": "calculated", "desorption": {"log10_prefactor_per_second_at_250_C": 19.3, "log10_rate_constant_per_second": {"r²SCAN+rVV10": [1.7, 5.1, 7.4], "rev-vdW-DF2": [7.6, 9.9, 11.4], "optB88-vdW": [5.0, 7.8, 9.6], "spread": [5.9, 4.8, 4.0]}}}, "fastest_reaction_by_r²SCAN+rVV10_at_250_C": {"equation": "Ru(tmm)(CO)₃ → Ru(tmm)(CO)₂* + CO*", "doubts": ["Some of these results are doubtful; see the notes after them."], "sort": "scission of its Ru–CO bond", "lengths_at_its_top_Å": {"Ru–C, parting": 2.74}, "bader_charge_of_the_gas's_atoms_at_its_end_e": -1.15, "reaction_energy_eV": {"r²SCAN+rVV10": -1.75, "rev-vdW-DF2": -1.32, "optB88-vdW": -1.57, "spread": "0.43 eV (25%)"}, "vibrations": "calculated", "log10_prefactor_per_second_at_250_C": 13.1, "notes_on_the_results": {"doubts": ["By r²SCAN+rVV10 at 250 °C its product mostly falls back, so its rate rests on the assumed further step, and would be higher if that is quicker, as when its parts move apart on the metal or one of them desorbs.", "Its reaction energy is that of a lower form of the product, to which no way was calculated."]}}, "other_reactions": [{"equation": "Ru(tmm)(CO)₃ → RuC₇H₆O₃*, with new covalent bonds", "r²SCAN+rVV10": {"reaction_energy_eV": -1.32}, "notes_on_the_results": {"doubts": ["At 250 °C its product mostly falls back."]}}, {"equation": "Ru(tmm)(CO)₃ → C₇H₅O₃Ru* + H*, by C–H scission, with the H going to the face's N", "r²SCAN+rVV10": {"reaction_energy_eV": 0.11}, "notes_on_the_results": {"doubts": ["At 250 °C its product mostly falls back."]}}]}, "SiO₂": {"cell": "1.45 nm², 101 atoms before the gas, 1×1 k-points and 540 eV", "whole_molecule": {"held_by": "1 hydrogen bond between its O and the face's H", "shortest_distances_Å": {"its O to the face's H": 2.04}, "bader_charge_of_the_bound_molecule_e": 0.04, "binding_energy_eV": {"r²SCAN+rVV10": -0.86, "optB88-vdW": -1.06, "HSE06-D3(BJ)": -0.93, "ωB97M-V": -0.89}, "vibrations": "calculated", "desorption": {"log10_prefactor_per_second_at_250_C": 17.6, "log10_rate_constant_per_second": {"r²SCAN+rVV10": [8.8, 10.5, 11.6], "rev-vdW-DF2": [10.3, 11.7, 12.7], "optB88-vdW": [6.3, 8.5, 9.9], "HSE06-D3(BJ)": [7.9, 9.8, 11.0], "ωB97M-V": [8.4, 10.2, 11.4], "spread": [4.0, 3.2, 2.8]}}}, "fastest_reaction_by_r²SCAN+rVV10_at_250_C": {"equation": "O–H* + Ru(tmm)(CO)₃ → O–Ru(CO)₃(tmm·H)*", "doubts": ["Some of these results are doubtful; see the notes after them."], "sort": "addition of the face's O–H to its tmm ligand and its Ru", "lengths_at_its_top_Å": {"O–H, parting": 1.51, "H–C, forming": 1.3, "Ru–O, forming": 3.41}, "reaction_energy_eV": {"r²SCAN+rVV10": -1.23, "rev-vdW-DF2": -1.05, "optB88-vdW": -1.39, "HSE06-D3(BJ)": -1.19, "ωB97M-V": -1.33, "spread": "0.34 eV (28%)"}, "vibrations": "calculated", "log10_prefactor_per_second_at_250_C": 12.0, "notes_on_the_results": {"doubts": ["By r²SCAN+rVV10 at 250 °C its product mostly falls back, so its rate rests on the assumed further step, and would be higher if that is quicker.", "Its reaction energy is that of a lower form of the product, to which no way was calculated."]}}, "other_reactions": [{"equation": "Ru(tmm)(CO)₃ → Ru(tmm)(CO)₂* + CO", "doubts": ["Some of these results are doubtful; see the notes after them."], "r²SCAN+rVV10": {"reaction_energy_with_the_by_product_in_the_gas_eV": 0.93}, "notes_on_the_results": {"doubts": ["Its saddle is very loose, or another motion's."]}}]}}, "inhibitor_on_the_clean_surfaces": {"TiN(100)": {"cell": "1.16 nm², 104 atoms before the gas, 3×3 k-points and 540 eV", "whole_molecule": {"held_by": "1 bond between its O and the face's Ti and 1 hydrogen bond between its H and the face's N", "shortest_distances_Å": {"its O to the face's Ti": 2.18, "its H to the face's N": 1.58}, "its_most_stretched_bond": "O–H, by 9%", "bader_charge_of_the_bound_molecule_e": -0.14, "binding_energy_eV": {"r²SCAN+rVV10": -1.34, "rev-vdW-DF2": -1.14, "optB88-vdW": -1.27, "spread": "0.20 eV (15%)"}, "vibrations": "calculated", "desorption": {"log10_prefactor_per_second_at_250_C": 18.0, "log10_rate_constant_per_second": {"r²SCAN+rVV10": [2.4, 5.4, 7.4], "rev-vdW-DF2": [4.9, 7.4], "optB88-vdW": [3.3, 6.2]}}}, "fastest_reaction_by_r²SCAN+rVV10_at_250_C": {"equation": "nPrCOOH → C₄H₇O₂* + H*, by O–H scission, with the H going to the face's N", "doubts": ["Some of these results are doubtful; see the notes after them."], "sort": "scission of its O–H bond at the face's N", "lengths_at_its_top_Å": {"O–H, parting": 1.13, "H–N, forming": 1.41}, "bader_charge_of_the_gas's_atoms_at_its_end_e": -0.41, "reaction_energy_eV": {"r²SCAN+rVV10": -1.93, "rev-vdW-DF2": -1.62, "optB88-vdW": -1.78, "spread": "0.31 eV (16%)"}, "vibrations": "calculated", "notes_on_the_results": {"doubts": ["By r²SCAN+rVV10 at 250 °C its H could return within a second, so its rate holds only if that H is carried off."]}}}, "SiO₂": {"cell": "1.45 nm², 101 atoms before the gas, 1×1 k-points and 540 eV", "whole_molecule": {"held_by": "2 hydrogen bonds between its O and the face's H and 1 hydrogen bond between its H and the face's O", "shortest_distances_Å": {"its O to the face's H": 1.76, "its H to the face's O": 1.81}, "bader_charge_of_the_bound_molecule_e": 0.03, "binding_energy_eV": {"r²SCAN+rVV10": -1.33, "rev-vdW-DF2": -1.25, "optB88-vdW": -1.48, "HSE06-D3(BJ)": -1.36, "ωB97M-V": -1.31, "spread": "0.23 eV (17%)"}, "vibrations": "calculated", "desorption": {"log10_prefactor_per_second_at_250_C": 18.6, "log10_rate_constant_per_second": {"r²SCAN+rVV10": [3.9, 6.7, 8.6], "rev-vdW-DF2": [4.9, 7.5, 9.3], "optB88-vdW": [2.1, 5.2, 7.4], "HSE06-D3(BJ)": [3.5, 6.4, 8.4], "ωB97M-V": [4.1, 6.9, 8.8], "spread": [2.8, 2.3, 1.9]}}}, "fastest_reaction_by_r²SCAN+rVV10_at_250_C": {"equation": "OH* + nPrCOOH → C₄H₇O₂* + H₂O", "sort": "condensation of its O–H with the face's O–H group", "lengths_at_its_top_Å": {"O–H, parting": 1.15, "Si–O, parting": 1.78, "H–O, forming": 1.24, "Si–O, forming": 1.83}, "reaction_energy_with_the_by_product_in_the_gas_eV": {"r²SCAN+rVV10": -0.08, "rev-vdW-DF2": -0.03, "optB88-vdW": -0.2, "HSE06-D3(BJ)": -0.11, "ωB97M-V": -0.15, "spread": "0.17 eV"}, "the_same_with_the_product_settled_to_a_lower_form_which_the_rates_do_not_use_eV": {"r²SCAN+rVV10": -0.32, "rev-vdW-DF2": -0.32, "optB88-vdW": -0.47, "HSE06-D3(BJ)": -0.39, "ωB97M-V": -0.36, "spread": "0.15 eV (47%)"}, "desorption_barrier_of_the_by_product_eV": {"r²SCAN+rVV10": 0.62, "rev-vdW-DF2": 0.61, "optB88-vdW": 0.65, "HSE06-D3(BJ)": 0.62, "ωB97M-V": 0.54, "spread": "0.11 eV (18%)"}, "vibrations": "calculated", "log10_prefactor_per_second_at_250_C": 12.6}, "other_reactions": [{"equation": "nPrCOOH → C₄H₇O₂* + H*, by O–H scission, opening one of the face's Si–O bonds", "r²SCAN+rVV10": {"reaction_energy_eV": -0.87}, "notes_on_the_results": {"doubts": ["At 250 °C its product mostly falls back."]}}]}}, "inhibitor_layers": {"TiN(100)": {"form": "a layer of C₄H₇O₂ from nPrCOOH, held by O–Ti bonds (nPrCOOH → C₄H₇O₂* + ½ H₂)", "doubts": ["Some of these results are doubtful; see the notes after them."], "molecules_in_the_cell": 10, "molecules_per_nm2": 5.6, "height_Å": 6.8, "bonds_to_the_face": {"O–Ti": {"for_each_molecule": 2.0, "mean_Å": 2.05}}, "share_of_the_face_hidden_from_above": 0.98, "widest_opening_from_above_Å": 0.8, "widest_opening_with_one_missing_Å": 0.8, "energy_of_adding_the_first_eV": {"r²SCAN+rVV10": -2.63, "rev-vdW-DF2": -2.3, "optB88-vdW": -2.51, "spread": "0.33 eV (13%)"}, "loss_by_heat": {"equation": "C₄H₇O₂* → C₄H₇O* + O*", "doubts": ["An acid's layer on a metal may also decompose by C–H scission, which wasn't searched, and so may go far sooner than this.", "Some of these results are doubtful; see the notes after them."], "reaction_energy_eV": {"r²SCAN+rVV10": 2.12, "rev-vdW-DF2": 2.2, "optB88-vdW": 2.06, "spread": "0.14 eV (7%)"}, "vibrations": "calculated and estimated", "notes_on_the_results": {"doubts": ["By r²SCAN+rVV10 at 250 °C its product mostly falls back, so its rate of crossing is an upper limit on its decomposing by this path.", "In C₄H₇O₂* → C₄H₇O* + O* nothing was followed to the gas. Its products lie where the path ended, which may be far above their lowest places. So the molecule may decompose nearly as fast as it crosses that top.", "The layer is crowded, in that its weakest molecule gains 0.4 eV less than a lone one in r²SCAN+rVV10. Any one molecule's loss can relieve that, so a fast loss may only thin the layer."]}}, "notes_on_the_results": {"doubts": ["The program warned of the cell with 1 molecule (density in vacuum).", "The program warned of the cell with 2 molecules (density in vacuum).", "The program warned of the cell with 3 molecules (density in vacuum).", "The program warned of the cell with 4 molecules (density in vacuum).", "The program warned of the cell with 6 molecules (density in vacuum).", "The program warned of the cell with 7 molecules (density in vacuum).", "The program warned of the cell with 8 molecules (density in vacuum).", "The program warned of the cell with 9 molecules (density in vacuum).", "The program warned of the cell with 10 molecules (density in vacuum).", "The program warned of the cell with 11 molecules (density in vacuum)."]}}, "SiO₂": {"form": "a layer of C₄H₇O₂ from nPrCOOH, held by O–Si bonds, in place of some of the face's OH (nPrCOOH + OH* → C₄H₇O₂* + H₂O)", "molecules_in_the_cell": 5, "molecules_per_nm2": 3.4, "height_Å": 3.8, "bonds_to_the_face": {"O–Si": {"for_each_molecule": 1.0, "mean_Å": 1.64}}, "hydrogen_bonds": {"the face's O–H to its O": {"for_each_molecule": 0.2, "mean_Å": 1.76}}, "share_of_the_face_hidden_from_above": 0.82, "widest_opening_from_above_Å": 2.8, "widest_opening_with_one_missing_Å": 3.6, "face's_protons_left_in_the_cell": {"O–H": 1}, "energy_of_adding_the_first_eV": {"r²SCAN+rVV10": -0.29, "rev-vdW-DF2": -0.31, "optB88-vdW": -0.46, "HSE06-D3(BJ)": -0.38, "ωB97M-V": -0.34, "spread": "0.17 eV (59%)"}, "loss_by_heat": {"equation": "C₄H₇O₂* + H* → C₃H₈ + CO₂*", "doubts": ["The step C₄H₇O₂* + H* → nPrCOOH uses up a cell's 1 remaining acidic H, so by itself it can take at most 1 of its 5 molecules, and only thins the layer.", "The step C₄H₇O₂* + H* → C₃H₈ + CO₂* uses up a cell's 1 remaining acidic H, so by itself it can take at most 1 of its 5 molecules, and only thins the layer.", "Some of these results are doubtful; see the notes after them."], "reaction_energy_with_the_by_product_in_the_gas_eV": {"r²SCAN+rVV10": 1.91, "rev-vdW-DF2": 1.82, "optB88-vdW": 1.98, "HSE06-D3(BJ)": 1.92, "ωB97M-V": 1.94, "spread": "0.16 eV (8%)"}, "vibrations": "estimated", "notes_on_the_results": {"doubts": ["A stretch of its way has no located saddle, and a higher one may lie there.", "The layer is crowded, in that its weakest molecule gains 0.3 eV less than a lone one in r²SCAN+rVV10. Any one molecule's loss can relieve that, so a fast loss may only thin the layer."]}}, "loss_by_H₂": {"equation": "C₄H₇O₂* + H₂ → nPrCOOH + H*", "doubts": ["Some of these results are doubtful; see the notes after them."], "reaction_energy_with_the_by_product_in_the_gas_eV": {"r²SCAN+rVV10": 1.33, "rev-vdW-DF2": 1.16, "optB88-vdW": 1.44, "HSE06-D3(BJ)": 1.15, "ωB97M-V": 1.36, "spread": "0.29 eV (22%)"}, "vibrations": "calculated", "log10_rate_per_molecule_per_second": {"r²SCAN+rVV10": [-14.5, -11.1, -8.9], "rev-vdW-DF2": [-14.3, -11.0, -8.8], "optB88-vdW": [-15.1, -11.6, -9.3], "HSE06-D3(BJ)": [-14.5, -11.1, -8.9], "ωB97M-V": [-16.5, -12.8, -10.2], "spread": [2.2, 1.8, 1.4]}, "notes_on_the_results": {"doubts": ["Another proposed path, which might be lower, came to nothing in DFT.", "One of its bonds parts where no saddle was located, so its saddle is that of another stage.", "The layer is crowded, in that its weakest molecule gains 0.3 eV less than a lone one in r²SCAN+rVV10. Any one molecule's loss can relieve that, so a fast loss may only thin the layer."]}}}}, "precursor_on_a_full_layer": {"TiN(100)": {"cell": "1.78 nm², with 290 atoms in the slab and its layer, 2×2 k-points and a cutoff of 540 eV", "not_searched": ["The clean face's reaction Ru(tmm)(CO)₃ → C₇H₅O₃Ru* + H*, by C–H scission, with the H going to the face's N wasn't searched here.", "The clean face's reaction Ru(tmm)(CO)₃ → RuC₇H₆O₃*, with new covalent bonds wasn't searched here."], "whole_molecule": {"held_by": "no bond or hydrogen bond, going by distances", "shortest_distances_Å": {"its O to an inhibitor's H": 2.52}, "height_of_its_Ru_above_the_undisturbed_layer's_highest_heavy_atom_Å": 2.6, "bader_charge_of_the_bound_molecule_e": -0.01, "binding_energy_eV": {"r²SCAN+rVV10": -0.47, "rev-vdW-DF2": -0.37, "optB88-vdW": -0.61, "spread": "0.24 eV (51%)"}, "vibrations": "estimated", "desorption": {"log10_rate_constant_per_second": {"r²SCAN+rVV10": ["at once", "at once", "at once"], "rev-vdW-DF2": ["at once", "at once", "at once"], "optB88-vdW": [11.7, 12.8, "at once"]}}}}, "SiO₂": {"cell": "1.45 nm², with 156 atoms in the slab and its layer, 1×1 k-points and a cutoff of 540 eV", "whole_molecule": {"held_by": "no bond or hydrogen bond, going by distances", "shortest_distances_Å": {"its H to an inhibitor's O": 2.54}, "height_of_its_Ru_above_the_undisturbed_layer's_highest_heavy_atom_Å": -0.6, "bader_charge_of_the_bound_molecule_e": 0.0, "binding_energy_eV": {"r²SCAN+rVV10": -0.7, "rev-vdW-DF2": -0.63, "optB88-vdW": -0.94, "HSE06-D3(BJ)": -0.69, "ωB97M-V": -0.75, "spread": "0.31 eV (44%)"}, "vibrations": "estimated", "desorption": {"log10_prefactor_per_second_at_250_C": 17.6, "log10_rate_constant_per_second": {"r²SCAN+rVV10": [10.6, 11.9, 12.8], "rev-vdW-DF2": [11.3, 12.5, "at once"], "optB88-vdW": [7.7, 9.6, 10.9], "HSE06-D3(BJ)": [10.7, 12.0, 12.9], "ωB97M-V": [9.9, 11.4, 12.4], "spread": [3.6, 2.9, null]}}}, "fastest_reaction_by_r²SCAN+rVV10_at_250_C": {"equation": "Ru(tmm)(CO)₃ → Ru(tmm)(CO)₂* + CO", "doubts": ["Some of these results are doubtful; see the notes after them."], "sort": "loss of its CO to the gas", "lengths_at_its_top_Å": {"Ru–C, parting": 3.09, "Ru–O, forming": 2.97}, "reaction_energy_with_the_by_product_in_the_gas_eV": {"r²SCAN+rVV10": 1.23, "rev-vdW-DF2": 1.36, "optB88-vdW": 0.99, "HSE06-D3(BJ)": 1.32, "ωB97M-V": 0.86, "spread": "0.50 eV (41%)"}, "desorption_barrier_of_the_by_product_eV": {"r²SCAN+rVV10": 0.21, "rev-vdW-DF2": 0.15, "optB88-vdW": 0.29, "HSE06-D3(BJ)": 0.19, "ωB97M-V": 0.24, "spread": "0.14 eV (67%)"}, "vibrations": "estimated", "log10_prefactor_per_second_at_250_C": 12.9, "notes_on_the_results": {"doubts": ["Its saddle wasn't followed down to the reactants and the products."]}}, "other_reactions": [{"equation": "O–H* + Ru(tmm)(CO)₃ → O–Ru(CO)₃(tmm·H)*", "doubts": ["Some of these results are doubtful; see the notes after them."], "r²SCAN+rVV10": {"reaction_energy_eV": 0.78}, "notes_on_the_results": {"doubts": ["At 250 °C its product mostly falls back.", "Its saddle wasn't followed down to the reactants and the products."]}}, {"equation": "[C₄H₇O₂]* + Ru(tmm)(CO)₃ → [C₄H₇O₂]Ru(tmm)(CO)₂* + CO, where the inhibitor's group is in square brackets", "doubts": ["Some of these results are doubtful; see the notes after them."], "r²SCAN+rVV10": {"reaction_energy_with_the_by_product_in_the_gas_eV": 1.09}, "notes_on_the_results": {"doubts": ["Its saddle wasn't followed down to the reactants and the products."]}}]}}, "precursor_on_a_layer_with_one_molecule_missing": {"TiN(100)": {"cell": "1.78 nm², with 277 atoms in the slab and its layer, 2×2 k-points and a cutoff of 540 eV", "not_searched": ["The clean face's reaction Ru(tmm)(CO)₃ → C₇H₅O₃Ru* + H*, by C–H scission, with the H going to the face's N wasn't searched here.", "The clean face's reaction Ru(tmm)(CO)₃ → RuC₇H₆O₃*, with new covalent bonds wasn't searched here."], "whole_molecule": {"held_by": "no bond or hydrogen bond, going by distances", "shortest_distances_Å": {"its O to an inhibitor's H": 2.65}, "height_of_its_Ru_above_the_undisturbed_layer's_highest_heavy_atom_Å": 2.6, "bader_charge_of_the_bound_molecule_e": -0.01, "binding_energy_eV": {"r²SCAN+rVV10": -0.39, "rev-vdW-DF2": -0.33, "optB88-vdW": -0.54, "spread": "0.21 eV (54%)"}, "vibrations": "estimated", "desorption": {"log10_rate_constant_per_second": {"r²SCAN+rVV10": ["at once", "at once", "at once"], "rev-vdW-DF2": ["at once", "at once", "at once"], "optB88-vdW": [12.4, "at once", "at once"]}}}}, "SiO₂": {"cell": "1.45 nm², with 145 atoms in the slab and its layer, 1×1 k-points and a cutoff of 540 eV", "whole_molecule": {"held_by": "no bond or hydrogen bond, going by distances", "shortest_distances_Å": {"its O to an inhibitor's H": 2.55}, "height_of_its_Ru_above_the_undisturbed_layer's_highest_heavy_atom_Å": -0.5, "bader_charge_of_the_bound_molecule_e": 0.0, "binding_energy_eV": {"r²SCAN+rVV10": -0.63, "rev-vdW-DF2": -0.54, "optB88-vdW": -0.8, "HSE06-D3(BJ)": -0.62, "ωB97M-V": -0.66, "spread": "0.26 eV (41%)"}, "vibrations": "estimated", "desorption": {"log10_prefactor_per_second_at_250_C": 17.6, "log10_rate_constant_per_second": {"r²SCAN+rVV10": [11.4, 12.6, "at once"], "rev-vdW-DF2": [12.4, "at once", "at once"], "optB88-vdW": [9.3, 10.9, 12.0], "HSE06-D3(BJ)": [11.5, 12.7, "at once"], "ωB97M-V": [11.0, 12.3, "at once"], "spread": [3.1, null, null]}}}, "fastest_reaction_by_r²SCAN+rVV10_at_250_C": {"equation": "O–H* + Ru(tmm)(CO)₃ → O–Ru(CO)₃(tmm·H)*", "doubts": ["Some of these results are doubtful; see the notes after them."], "sort": "addition of the face's O–H to its tmm ligand and its Ru", "lengths_at_its_top_Å": {"O–H, parting": 1.6, "H–C, forming": 1.23, "Ru–O, forming": 3.2}, "reaction_energy_eV": {"rev-vdW-DF2": -0.55, "optB88-vdW": -1.0, "HSE06-D3(BJ)": -0.66, "ωB97M-V": -0.91}, "vibrations": "calculated and estimated", "log10_prefactor_per_second_at_250_C": 12.1, "notes_on_the_results": {"doubts": ["By r²SCAN+rVV10 at 250 °C its product mostly falls back, so its rate rests on the assumed further step, and would be higher if that is quicker.", "Its saddle wasn't followed down to the reactants and the products."]}}, "other_reactions": [{"equation": "Ru(tmm)(CO)₃ → Ru(tmm)(CO)₂* + CO", "doubts": ["Some of these results are doubtful; see the notes after them."], "r²SCAN+rVV10": {"reaction_energy_with_the_by_product_in_the_gas_eV": 0.99}, "notes_on_the_results": {"doubts": ["Its saddle wasn't followed down to the reactants and the products."]}}, {"equation": "[C₄H₇O₂]* + Ru(tmm)(CO)₃ → [C₄H₇O₂]Ru(tmm)(CO)₂* + CO, where the inhibitor's group is in square brackets", "doubts": ["Some of these results are doubtful; see the notes after them."], "r²SCAN+rVV10": {"reaction_energy_with_the_by_product_in_the_gas_eV": 0.95}, "notes_on_the_results": {"doubts": ["Its saddle wasn't followed down to the reactants and the products."]}}]}}, "comparison": {"about": "These are calculated steps on ideal slabs, and no forecast of whether or where a film grows, even where the methods agree. A rule that we built on such steps called 22 of 50 published cases of selective deposition rightly (44%), where always saying “no selectivity” gets 25. What follows comes from the same states as the rates above. The precursor's uptake is how often an empty site gains it for at least a second. Where the bound molecule stays that long, every collision is assumed to count, less any that a calculated saddle before that state turns back. Otherwise it's the collisions times the chance of its likeliest reaction that leaves its central atom there. It has a range where a product can fall back or carry that atom off, or where the whole molecule, if it ignored its neighbours, would fill most sites but leaves within a second, as the further step that uses that state up takes a second or no time. Where r²SCAN+rVV10 has a by-product leave within that second, its calculated exit is the further step, and gives no range. By our own criterion the inhibitor stays where a lone molecule takes the layer's form within 100 s at 100 Pa, and then can't return to the gas within a second. A form that loses an H to a metal, or an acidic one to a bare metallic nitride's N or a metal's adsorbed O (whose hop to the metal is assumed), stays instead unless it's over 0.2 eV uphill in free energy, with that H adsorbed or gone as H₂ at 0.1 Pa, and always where we lack the H's energy. The layer is then taken to be complete, unless heat removes one of its molecules, or takes one over the top of a scission on a metal (other than a β hydrogen's), within a second, which may only thin it, and the precursor then has no rate. Nor has it where a form that wouldn't last crosses such a top, or loses one of two fragments other than H, sooner than it returns to the gas. Otherwise, where no form stays the surface is taken to be clean, though a few molecules may still break there, and where only another form does, whose layer wasn't calculated, the precursor has no rate. A layer is full by our own cut-off on what a further molecule gains, and a missing molecule's site is as it was before the inhibitor came. Further bonds, cross-links and reactions of a molecule's leftover ligands are left out, and only a few sorts of loss were searched. A form that has given off a by-product is assumed not to return, though on a hydroxylated oxide it might, by taking a neighbouring OH's proton.", "the_inhibitor's_fate": {"TiN(100)": {"note": "These leave out a possible way of decomposing, which wasn't searched.", "r²SCAN+rVV10": ["stays", "stays", "stays"], "rev-vdW-DF2": ["stays", "stays", "stays"], "optB88-vdW": ["stays", "stays", "stays"]}, "SiO₂": {"r²SCAN+rVV10": ["stays", "stays unless it decomposes", "stays unless it decomposes"], "rev-vdW-DF2": ["stays unless it decomposes", "stays unless it decomposes", "stays unless it decomposes"], "optB88-vdW": ["stays", "stays unless it decomposes", "stays unless it decomposes"], "HSE06-D3(BJ)": ["stays", "stays unless it decomposes", "stays unless it decomposes"], "ωB97M-V": ["stays", "stays unless it decomposes", "stays unless it decomposes"]}}, "log10_of_the_precursor's_uptake_on_TiN(100)_over_that_on_SiO₂": {"without the inhibitor": {"r²SCAN+rVV10": [7.6, "6.8 to 8.0", "3.2 to 9.5"], "rev-vdW-DF2": ["5.3 to 7.1", "2.6 to 7.3", "0.3 to 8.0"], "optB88-vdW": [4.2, "1.8 to 5.7", "-0.4 to 6.8"], "spread": [3.4, 5.0, 3.6]}}, "at_250_C": {"the inhibitor": "By r²SCAN+rVV10, on TiN(100) the inhibitor stays, and on SiO₂ it stays unless it decomposes. On TiN(100) the layer's form lasts only if the H that it loses is carried off. On TiN(100) the layer may decompose far sooner than calculated, by a scission that wasn't searched. On TiN(100) no rate is given for the layer's loss by H₂. On SiO₂ no path was found for a loss by heat (C₄H₇O₂* + H* → nPrCOOH), but its energy is only +1.6 eV, so heat may thin the layer.", "without the inhibitor": "By r²SCAN+rVV10, on TiN(100) the precursor is taken up by reacting (Ru(tmm)(CO)₃ → Ru(tmm)(CO)₂* + CO*), at about 10^3 s⁻¹, or at about 10^4 s⁻¹ if the product of another path (Ru(tmm)(CO)₃ → RuC₇H₆O₃*, with new covalent bonds), which can fall back, is used up at once. On SiO₂ the precursor is taken up by reacting (O–H* + Ru(tmm)(CO)₃ → O–Ru(CO)₃(tmm·H)*), at about 10^-4 s⁻¹. Its calculated uptake is at least tenfold faster on TiN(100) by all 3 methods."}}, "run_times": {"about": "Measured hours of all the calculations that this pair draws on, most of which other records share. A card is a GPU.", "programs": ["dft", "dft", "PET-MAD-S 1.6.0", "dft-python", "simple-dftd3 1.7"], "r²SCAN+rVV10": {"core_hours": 3052.31}, "rev-vdW-DF2": {"core_hours": 272.24}, "optB88-vdW": {"core_hours": 265.38}, "HSE06-D3(BJ)": {"core_hours": 76.71, "card_hours": 0.07}, "ωB97M-V": {"core_hours": 347.9, "card_hours": 0.16}, "searches, and other runs": {"core_hours": 1281.32, "card_hours": 0.35}}}